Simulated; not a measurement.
{"formula": "Li3Mg2OsO6", "space_group": "C2/m", "property": "magnetic ground state among collinear orders", "method": {"name": "r²SCAN", "program": "dft", "known_error": "On insulators without a U in our tests, it told rightly whether a magnet has a net moment or is an antiferromagnet in 124 of 135, missed measured ordered moments by 0.4 μB on average, and gave an order to 9 of 22 that really have none. Its competing phases and elements may have used any of our builds. Put on one zero, their energies agreed within 0.13 meV per atom in nine of ten, but about one magnetic run in fifty ended in another state."}, "notes": ["The moments are spins alone, and a site's is that within a sphere whose radius is about 0.4 of its atom's shortest bond. That holds only a third to three quarters of a 4d or 5d ion's spin.", "A label such as O1 counts that element's sites, in the structure's order.", "The values with spin–orbit coupling rest on a further run, with no atom moved and the spins started along c. All the others leave it out.", "With spin–orbit coupling a gap in r²SCAN is usually too narrow, so it needn't be nearer the real one than the gap without.", "The magnetic orders were compared without spin–orbit coupling, which is strong on Os, and can change which is lowest."], "caution": "Some of these results are doubtful; see the notes after them.", "structure": {"cell": {"a": 5.15, "b": 8.916, "c": 5.115, "beta": 109.71}, "sites": [["Li", "2a", 0, 0, 0], ["Li", "4g", 0, 0.336, 0], ["Mg", "4h", 0, 0.1667, 0.5], ["Os", "2d", 0, 0.5, 0.5], ["O", "4i", 0.2574, 0, 0.7283], ["O", "8j", 0.236, 0.3406, 0.7307]], "relaxed_in": "r²SCAN", "starting_structure": "a calculated one from the Open Quantum Materials Database"}, "values": {"magnetic_order": "antiferromagnetic", "kind_of_order_is_decided_in_this_method": true, "net_moment_μB_per_formula_unit": 0.0, "site_moments_μB": {"Os": [1.41, -1.41], "O1": [0.12, -0.12], "O2": [0.11, -0.11]}, "with_spin_orbit": {"sizes_of_spin_moments_μB": {"Os": 1.37}}, "without_it_on_the_same_k_points": {"sizes_of_spin_moments_μB": {"Os": 1.41}}, "list_of_orders": [{"order": "the ground state's order (spins opposed in all of the Os–Os pairs at 5.12 Å, 2/3 at 5.15 Å and all at 5.91 Å)", "energy_meV_per_magnetic_atom": -19.1}, {"order": "spins opposed in none of the Os–Os pairs at 5.12 Å, 2/3 at 5.15 Å and all at 5.91 Å", "energy_meV_per_magnetic_atom": -18.8}, {"order": "spins opposed in all of the Os–Os pairs at 5.12 Å, 2/3 at 5.15 Å and none at 5.91 Å", "energy_meV_per_magnetic_atom": -17.5}, {"order": "spins opposed in none of the Os–Os pairs at 5.12 Å, 2/3 at 5.15 Å and none at 5.91 Å", "energy_meV_per_magnetic_atom": -16.0}, {"order": "parallel spins", "energy_meV_per_magnetic_atom": 0}]}, "ground_state": {"method": "r²SCAN", "program": "dft", "energy_above_hull_meV_per_atom": 3}, "notes_on_the_results": {"notes": ["By their coarse meshes of k-points, the list's energies can be several meV off.", "Spins are opposed in all of the Os–Os pairs at 5.12 Å and in 2/3 at 5.15 Å.", "This is the lowest state found from seven collinear starts. The list's distances and energies, per Os, are from rougher runs with fewer k-points, on the structure relaxed from parallel spins. With the two compared states relaxed and with the full k-points, this state lies 19.2 meV per Os below parallel spins. The list leaves out further states, from −5.9 up.", "By our own fit to the orders' energies, the couplings compete. So a non-collinear order, which this search leaves out, is likely to be lower.", "Without a U, the gap in r²SCAN of a compound with moments on an open d shell can be several times too narrow."]}}